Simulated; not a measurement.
{"formula": "LaCo4P12", "space_group": "Im-3", "property": "relaxed structure and formation energy", "method": {"name": "r²SCAN", "program": "dft", "known_error": "On compounds other than oxides and halides in our tests, it missed measured formation enthalpies by 0.06 eV per atom and volumes by 1.6% on average. Its competing phases and elements may have used any of our builds. Put on one zero, their energies agreed within 0.13 meV per atom in nine of ten, but about one magnetic run in fifty ended in another state."}, "notes": ["A learned potential took the relaxation's first steps, and DFT finished it. No distortion of lower symmetry was looked for, except any that an order of spins or orbitals brings, so the crystal may be unstable against one.", "The hull is built from a list of measured and predicted phases of these elements, in the same method. Most of those were relaxed by a learned potential and then loosely by DFT, which in a few left the potential's cell as it was.", "In our tests the cohesive energies of 22 transition metals missed by 0.4 eV per atom on average, and a compound carries its elements' errors in proportion.", "The states at the Fermi level are averaged over about 0.1 eV.", "The formation energy is relative to double hcp La, ferromagnetic fcc Co (lower in r²SCAN than its usual form) and black P (measured enthalpies usually start from red P or else from white P, which lies higher).", "Our list of phases has no other structure of this formula, so none was compared.", "r²SCAN puts the magnetic metals Cr, Fe and Co too low in energy beside many of their compounds, so one that has been made can seem unstable, most of all where that element is among its competing phases. In our tests, the formation energies of CoSb, Co₂P, Zr₂Co, HfCo₂, FeGe, FeSi and Cr₃Si lay about 0.1 to 0.2 eV per atom above measured ones, but those of Pt's alloys with Cr or Fe (CrPt₃, FePt, FePt₃ and Fe₃Pt) lay about as far below."], "structure": {"cell": {"a": 7.802}, "sites": [["La", "2a", 0, 0, 0], ["Co", "8c", 0.25, 0.25, 0.25], ["P", "24g", 0, 0.1499, 0.3559]], "relaxed_in": "r²SCAN", "before_relaxation": {"source": "a calculated one from the Alexandria database", "space_group": "Im-3", "cell": {"a": 7.825}, "sites": [["La", "2a", 0, 0, 0], ["Co", "8c", 0.25, 0.25, 0.25], ["P", "24g", 0, 0.1502, 0.3555]]}}, "values": {"formation_energy_eV_per_atom": -0.563, "energy_above_hull_meV_per_atom": 103, "cohesive_energy_eV_per_atom": 4.3, "band_gap_eV": 0.0, "states_at_fermi_level_per_eV_per_atom": 0.51, "unenhanced_sommerfeld_coefficient_mJ_per_K2_per_mol_of_atoms": 1.19, "density_g_per_cm3": 5.22, "volume_Å3_per_atom": 13.97, "magnetic_order": "none", "dimensions_of_bonding": 3, "is_polar": false, "nearest_neighbours_Å": {"P–P": 2.25, "Co–P": 2.26, "La–P": 3.01}, "neighbours": {"La": "12 P at 3.01 Å and 8 Co at 3.38 Å [distorted LaP₁₂ icosahedron]", "Co": "6 P at 2.26 Å and 2 La at 3.38 Å [CoP₆ octahedron, angles 82 to 98°]", "P": "2 P at 2.25 and 2.34 Å, 2 Co at 2.26 Å and 1 La at 3.01 Å"}, "shortest_distances_of_other_pairs_Å": {"Co–Co": 3.9}, "lowest_mixture_of_other_formulas": [{"formula": "CoP3", "space_group": "Im-3", "share_of_atoms": 0.706, "formation_energy_eV_per_atom": -0.511, "structure_is_from": "the Materials Project"}, {"formula": "CoP2", "space_group": "P2_1/c", "share_of_atoms": 0.176, "formation_energy_eV_per_atom": -0.519, "structure_is_from": "the Materials Project"}, {"formula": "LaP", "space_group": "Fm-3m", "share_of_atoms": 0.118, "formation_energy_eV_per_atom": -1.823, "structure_is_from": "the Materials Project"}], "energy_above_that_mixture_meV_per_atom": 103}, "notes_on_the_results": {"notes": ["Through its 12 P, La shares faces with 8 Co. Through its 6 P, Co shares faces with 2 La, and corners with 6 Co (Co–P–Co 120°).", "The relaxed crystal is itself among the listed phases, one built by analogy with a form of LaFe₄P₁₂.", "No lower state came from starting with parallel or opposed spins."]}, "run_times": {"relaxation_and_ground_state": ["The learned potential PET-OMat, first guess at the structure, which DFT may not use (17 atoms): 10 s on 4 vCPUs (AMD EPYC).", "r²SCAN single point, 6 runs (17 atoms): from 7 s (6×6×6 k-mesh, light settings) to 16 s (32 k-points, spin-polarised) on 4 vCPUs (AMD EPYC), summing to 71 s.", "r²SCAN single point, 3 runs (spin-polarised, light settings): from 7 s to 13 s (both of those: 34 atoms, 108 k-points) on 16 vCPUs (AMD EPYC), summing to 33 s.", "r²SCAN relaxation (17 atoms, 6×6×6 k-mesh, 5 steps): 9 s on 16 vCPUs (AMD EPYC).", "r²SCAN single point with band energies (17 atoms, 6×6×6 k-mesh, bands at 57 k-points): 10 s on 16 vCPUs (AMD EPYC).", "Together these used 19 vCPU-minutes."]}}